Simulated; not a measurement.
{"formula": "VNiSi", "space_group": "Pnma", "property": "Raman spectrum", "method": {"name": "harmonic modes at Γ, from force constants by displacements in r²SCAN", "program": "The DFT code, with our own scripts for the modes and their symmetries", "known_error": "In our tests on 8 metals, half of 23 measured Raman lines were met within 2.1%, but three were 13 to 15% off."}, "notes": ["Only a few kinds of bond are examined in naming a mode's motion, so it may also stretch others.", "The lines' areas aren't calculated.", "Scattering by magnons is left out.", "The k-points can move a metal's low modes far: in our tests a denser mesh raised one by half in one metal, and made a large imaginary one real in another.", "The remaining notes are on the crystal's structure and ground state.", "r²SCAN can give a metal moments that are too large, or that the real one lacks, and can choose the wrong order."], "caution": "Some of these results are doubtful; see the notes after them.", "structure": {"cell": {"a": 5.912, "b": 3.616, "c": 6.841}, "sites": [["V", "4c", 0.0251, 0.25, 0.1755], ["Ni", "4c", 0.145, 0.25, 0.56], ["Si", "4c", 0.2666, 0.25, 0.8748]], "relaxed_in": "r²SCAN", "starting_structure": "a calculated one from the Materials Project"}, "values": {"lines_allowed_by_symmetry": 18, "strongest_line_cm-1": null, "strongest_line_percent_of_area": null, "strongest_line_efficiency_1e-9_per_cm_per_sr": null, "total_efficiency_1e-9_per_cm_per_sr": null, "lines": [{"frequency_cm-1": 147, "symmetry": "Ag", "kinetic_energy_and_motion": "V 53%, Si 24%, Ni 23%"}, {"frequency_cm-1": 177, "symmetry": "B1g", "kinetic_energy_and_motion": "V 71%, Si 21%"}, {"frequency_cm-1": 179, "symmetry": "Ag", "kinetic_energy_and_motion": "Ni 48%, V 30%, Si 22%"}, {"frequency_cm-1": 192, "symmetry": "B3g", "kinetic_energy_and_motion": "Ni 64%, V 28%"}, {"frequency_cm-1": 215, "symmetry": "B1g", "kinetic_energy_and_motion": "Ni 80%, V 17%"}, {"frequency_cm-1": 216, "symmetry": "B2g", "kinetic_energy_and_motion": "V 86%"}, {"frequency_cm-1": 226, "symmetry": "B2g", "kinetic_energy_and_motion": "V 60%, Ni 39%"}, {"frequency_cm-1": 227, "symmetry": "Ag", "kinetic_energy_and_motion": "Ni 78%, V 20%"}, {"frequency_cm-1": 234, "symmetry": "B3g", "kinetic_energy_and_motion": "V 71%, Ni 21%"}, {"frequency_cm-1": 239, "symmetry": "B2g", "kinetic_energy_and_motion": "Ni 89%"}, {"frequency_cm-1": 262, "symmetry": "Ag", "kinetic_energy_and_motion": "V 74%, Ni 26%"}, {"frequency_cm-1": 263, "symmetry": "B2g", "kinetic_energy_and_motion": "Ni 55%, V 40%"}, {"frequency_cm-1": 371, "symmetry": "B2g", "kinetic_energy_and_motion": "Si 88%; stretches Ni–Si"}, {"frequency_cm-1": 389, "symmetry": "Ag", "kinetic_energy_and_motion": "Si 72%, V 19%"}, {"frequency_cm-1": 415, "symmetry": "B3g", "kinetic_energy_and_motion": "Si 84%, Ni 15%; stretches Ni–Si"}, {"frequency_cm-1": 421, "symmetry": "Ag", "kinetic_energy_and_motion": "Si 79%, Ni 17%; stretches Ni–Si"}, {"frequency_cm-1": 427, "symmetry": "B2g", "kinetic_energy_and_motion": "Si 88%; stretches Ni–Si"}, {"frequency_cm-1": 435, "symmetry": "B1g", "kinetic_energy_and_motion": "Si 76%; stretches Ni–Si"}], "optical_modes_by_where_symmetry_allows_them": {"Raman": "6Ag + 3B1g + 6B2g + 3B3g", "infrared": "5B1u + 2B2u + 5B3u", "neither Raman nor infrared": "3Au"}}, "ground_state": {"method": "r²SCAN", "program": "dft", "energy_above_hull_meV_per_atom": 0, "magnetic_order": "antiferromagnetic"}, "notes_on_the_results": {"notes": ["In r²SCAN the crystal has no gap, so any laser would be in resonance.", "A separate calculation of its harmonic spectrum, by frozen waves, found no imaginary mode at its own wavevectors."]}, "run_times": {"this_property": ["r²SCAN finite-difference Γ-point phonons with their ground state (12 atoms, 588 k-points, spin-polarised): 28 min on 16 vCPUs (AMD EPYC)."]}}